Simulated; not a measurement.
{"formula": "SrAcCoO4", "space_group": "Ama2", "property": "band gap", "method": {"name": "HSE06, without phonons or spin–orbit coupling", "program": "dft", "known_error": "In our tests HSE06 and r²SCAN disagreed on which magnets are half-metals, as on Co₂MnSi and Co₂FeSi, and we have no test of one spin's gap against measurement."}, "notes": ["HSE06 exaggerates a metal's splitting of the spins, and can make a half-metal of one that really has no such gap, or no moments.", "The calculation keeps the crystal's symmetry, so it could miss a gap that needs orbitals or charges to order, or atoms to pair.", "The remaining notes are on the crystal's structure and ground state.", "r²SCAN+U can choose the wrong magnetic order, or give one to a crystal that really has none.", "With a U, an order of the d orbitals can distort a crystal far more than it really does."], "caution": "The crystal's structure or ground state is in some doubt; see the notes after the results.", "values": {"band_gap_eV": 0.0, "gap_of_one_spin_eV": 3.7, "sizes_of_the_largest_moments_within_atomic_spheres_μB": {"Co": 2.01}}, "structure": {"cell": {"a": 5.473, "b": 12.827, "c": 5.477}, "sites": [["Sr", "4b", 0.25, 0.1086, 0], ["Co", "4b", 0.25, 0.251, 0.4995], ["Ac", "4b", 0.25, 0.3882, 0.9959], ["O", "4b", 0.25, 0.084, 0.4959], ["O", "4b", 0.25, 0.4122, 0.5017], ["O", "8c", 0.0005, 0.2511, 0.2493]], "relaxed_in": "r²SCAN+U (U = 2.3 eV on Co)", "starting_structure": "a guess, made by putting other elements into another crystal's structure, and relaxing or resizing it with learned potentials"}, "ground_state": {"method": "r²SCAN+U", "program": "dft", "energy_above_hull_meV_per_atom": 5, "band_gap_eV": 0.0, "band_gap_with_spin_orbit_eV": 0.0, "magnetic_order": "ferromagnetic"}, "notes_on_the_results": {"notes": ["The valence and conduction bands overlap, by at least 0.11 eV.", "It is a half-metal in HSE06: the minority spin has a gap of 3.70 eV, with the Fermi level about 1.2 eV above the gap's lower edge.", "In r²SCAN+U it is a half-metal too.", "The remaining notes are on the crystal's structure and ground state.", "The crystal's structure is within 0.1 Å of space group Cmcm.", "The crystal's relaxation began in space group Cmcm with 14 atoms in the primitive cell, and didn't keep that symmetry.", "The crystal lies 5 meV per atom above another structure of this formula, one built by analogy with a form of SrLaCoO₄, in space group Fmm2.", "The crystal comes out as a metal with its U, which suits insulators: a U favours moments, and an order of charges or orbitals that would open a gap can be missed."]}, "run_times": {"this_property": ["HSE06 single point with band energies, 2 runs (14 atoms, 90 k-points, bands at 14 k-points, spin-polarised): 3.5 to 3.9 min each on 32 vCPUs (Intel Xeon).", "PBEsol+U single point, 6 runs (14 atoms, 3×3×3 k-mesh, spin-polarised): 23 to 66 s each on 4 vCPUs (Intel Xeon), summing to 4.7 min.", "PBEsol+U search for the lowest filling of the orbitals (14 atoms, 3×3×3 k-mesh, spin-polarised, light settings): 2.7 min on 4 vCPUs (Intel Xeon).", "Together these used 4.4 vCPU-hours."]}}